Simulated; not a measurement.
{"formula": "Bi2O2(SO4)", "space_group": "C2/c", "property": "spin–orbit splittings at the band edges", "method": {"name": "r²SCAN with spin–orbit coupling", "program": "dft", "known_error": "In our tests on 11 semiconductors with no atom heavier than tellurium, r²SCAN's split-off energies were typically 5% under the measured ones (in Carrier and Wei, arXiv:cond-mat/0403409), while its gaps are usually too narrow, and its spin splittings have had only one test against measurement (Sakano et al., arXiv:1205.3005)."}, "notes": ["The bands, and so the gap, were made self-consistent with spin–orbit coupling, with no atom moved.", "The crystal has an inversion, which with time reversal keeps every level twofold, so no band's spins are split.", "Coordinates of k are in the reciprocal axes of the conventional cell.", "The remaining notes are on the crystal's structure and ground state.", "With spin–orbit coupling a gap in r²SCAN is usually too narrow, so it needn't be nearer the real one than the gap without."], "values": {"r²SCAN_gap_without_the_coupling_eV": 3.34, "r²SCAN_gap_with_the_coupling_eV": 2.69, "valence_top_at": "zone-boundary point k = (0.5, 0.5, 0)", "conduction_bottom_at": "zone-boundary point k = (1, 0, 0)", "valence_spin_splitting_meV": 0, "valence_spin_splitting_coefficient_α_eV_Å": 0, "conduction_spin_splitting_meV": 0, "conduction_spin_splitting_coefficient_α_eV_Å": 0}, "structure": {"cell": {"a": 14.228, "b": 4.229, "c": 8.189, "beta": 106.65}, "sites": [["Bi", "8f", 0.1678, -0.0116, 0.0835], ["S", "4e", 0, 0.45, 0.25], ["O", "8f", 0.0084, 0.2461, 0.4006], ["O", "8f", 0.09, 0.3559, 0.7825], ["O", "8f", 0.2481, 0.4734, 0.6221]], "relaxed_in": "r²SCAN", "starting_structure": "a calculated one from the Open Quantum Materials Database"}, "ground_state": {"method": "r²SCAN", "program": "dft", "energy_above_hull_meV_per_atom": 0, "magnetic_order": "none"}, "notes_on_the_results": {"notes": ["Without the coupling, neither edge is a threefold level that lies clear of the other bands, so no split-off energy is given.", "The remaining notes are on the crystal's structure and ground state.", "Without spin–orbit coupling, a wide gap in r²SCAN of an oxide of Bi is typically within about 10% of the measured edge of absorption."]}, "run_times": {"this_property": ["r²SCAN+SOC single point with band energies (18 atoms, 36 k-points, with a search for the band edges): 2.5 min on 16 vCPUs (AMD EPYC)."]}}